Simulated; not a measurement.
{"formula": "MnZn6", "space_group": "Fm-3m", "property": "magnetic ordering temperature, exchange couplings and magnons", "method": {"name": "r²SCAN linear response, with a classical Monte Carlo", "program": "The DFT code and UppASD 6.0.2"}, "notes": ["The spins are turned slightly, with all the electrons free to relax, and the energy is mapped on E = −Σ J e·e over pairs of unit vectors, so a positive J favours parallel spins.", "The Curie–Weiss temperature is much rougher than an ordering temperature, and can have the wrong sign where couplings compete.", "A coupling's neighbours are the number of such pairs that an atom of its first site has, on average.", "The remaining notes are on the crystal's structure and ground state.", "r²SCAN can give a metal moments that are too large, or that the real one lacks, and can choose the wrong order."], "caution": "Some of these results are doubtful; see the notes after them.", "values": {"neel_temperature_K": 197, "mean_field_temperature_K": 388, "curie_weiss_temperature_K": -931, "model_keeps_the_order": true, "magnon_bandwidth_meV": 295, "fastest_magnon_speed_km_per_s": 180, "slowest_magnon_speed_km_per_s": 110, "mean_spins_with_what_they_induce_μB": {"Mn": 2.45}, "chief_couplings": [{"pair": "Mn–Mn", "distance_Å": 5.3, "neighbours": 8, "spins": "opposed", "J_meV": -26.5}, {"pair": "Mn–Mn", "distance_Å": 5.3, "neighbours": 4, "spins": "parallel", "J_meV": -7.2}, {"pair": "Mn–Mn", "distance_Å": 7.49, "neighbours": 2, "spins": "parallel", "J_meV": -2.9}, {"pair": "Mn–Mn", "distance_Å": 7.49, "neighbours": 4, "spins": "parallel", "J_meV": 0.1}, {"pair": "Mn–Mn", "distance_Å": 9.18, "neighbours": 8, "spins": "parallel", "J_meV": 4.8}, {"pair": "Mn–Mn", "distance_Å": 9.18, "neighbours": 16, "spins": "opposed", "J_meV": -1.2}, {"pair": "Mn–Mn", "distance_Å": 10.6, "neighbours": 8, "spins": "parallel", "J_meV": 3.4}, {"pair": "Mn–Mn", "distance_Å": 10.6, "neighbours": 4, "spins": "parallel", "J_meV": 0.0}, {"pair": "Mn–Mn", "distance_Å": 11.85, "neighbours": 8, "spins": "parallel", "J_meV": -1.4}, {"pair": "Mn–Mn", "distance_Å": 11.85, "neighbours": 8, "spins": "opposed", "J_meV": -0.8}, {"pair": "Mn–Mn", "distance_Å": 11.85, "neighbours": 8, "spins": "opposed", "J_meV": 0.3}]}, "structure": {"cell": {"a": 7.492}, "sites": [["Mn", "4a", 0, 0, 0], ["Zn", "24d", 0, 0.25, 0.25]], "relaxed_in": "r²SCAN", "starting_structure": "a calculated one, made by putting other elements into a structure from the Materials Project or the Crystallography Open Database and relaxing it with the learned potential PET-OMat"}, "ground_state": {"method": "r²SCAN", "program": "dft", "energy_above_hull_meV_per_atom": 19, "magnetic_order": "antiferromagnetic"}, "notes_on_the_results": {"notes": ["In this calculation it is a metal.", "All of one atom's couplings add up to: Mn +266 meV. In such a sum each counts as positive where it favours this order. The model fades them out between 12 and 24 Å, and each sum is of the faded ones, though the chief couplings are given whole. Pairs that the crystal's symmetry relates have different couplings in this order, which no Heisenberg model on a rigid lattice would give. One cause may be that the order strains the cell, so that the pairs' lengths differ from those listed by up to 0.26 Å. The couplings are therefore averaged for all but the magnons, and then add up to: Mn +100 meV. In the model, parallel spins lie 171 meV per spin above this order, with the structure held.", "In the model this order is stable against every small turn, so no spiral, canting or other order lies lower.", "Couplings that oppose this order cancel 55% of those that favour it. The Monte Carlo's figure is sensitive to errors in that share.", "The magnons are from linear spin-wave theory without anisotropy. The higher magnons would be broadened by the electrons' spin flips.", "The response is on a k-mesh of 567 points, with a smearing of 0.1 eV.", "A metal's distant couplings converge slowly. In our test on 142 metals of up to 16 atoms, by the force theorem, a k-mesh 1.5 times as fine, with the couplings faded out by 36 Å, changed the mean-field temperature by a median 1%. It changed those stiffnesses and magnon speeds that we would give as values by a median 3%, and one in ten by over 14%, and it reversed the order's stability against small turns in 9 of the metals.", "The remaining notes are on the crystal's structure and ground state.", "In its magnetic order, a distortion strains the crystal by up to 2.6%, which is averaged out in the structure that is given."]}, "run_times": {"this_property": ["r²SCAN single point (14 atoms, 72 k-points, spin-polarised, light settings): 11 s on 4 vCPUs (AMD EPYC).", "r²SCAN single point with exchange couplings (14 atoms, 567 k-points, spin-polarised): 8.5 min on 8 vCPUs (Intel Xeon).", "UppASD, classical Heisenberg Monte Carlo temperature scan with the model's ground state and spin waves (2 spins and 554 couplings per cell, supercells of some thousands of spins): 4.5 min on 2 vCPUs (AMD EPYC).", "Together these used 78 vCPU-minutes."]}}